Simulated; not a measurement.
{"formula": "La2Cu5Ga3", "space_group": "Ibam", "property": "optical response and colour of a metal", "method": {"name": "r²SCAN", "program": "dft", "known_error": "In our tests on 21 metals, its reflectance near 633 nm missed the measured one by 4 percentage points in the median, but by 19 to 28 in copper, TiN and AuAl₂, and in an earlier test by 38 in VN."}, "notes": ["The spectrum is that of independent particles, without local fields or spin–orbit coupling. The free electrons' damping isn't calculated, but taken as 0.1 eV. The transitions between bands are smeared by 0.1 eV, and their lifetimes, which would smooth peaks and dips, are left out.", "A reflectance is a flat surface's at normal incidence, and the colour is that of its mirror reflection in daylight. They and ε are means over polarisations. The film is free-standing and has that mean ε, and the sunlight is AM1.5G. The sphere is far smaller than the wavelength, and a value for a range is a mean over photon energy.", "r²SCAN puts the filled d bands of Cu too high, so any transitions from them begin too low, in a true metal by some tenths of an eV. r²SCAN misplaces the f levels of La, so the transitions from or to them are unreliable.", "The lowest plasmon is taken as the first energy at which ε₁ rises through zero with an ε₂ under 2, or under 5 if that zero is sharp. The strongest peak of energy loss can lie far higher. Over 8 eV ε₁ often grazes zero, so the plasmon can be many eV wide, and another zero could have counted. Its energy hasn't been tested against measurement."], "structure": {"cell": {"a": 9.714, "b": 11.992, "c": 6.187}, "sites": [["La", "8j", 0.2406, 0.1259, 0], ["Cu", "4a", 0, 0, 0.25], ["Cu", "8g", 0, 0.2618, 0.25], ["Cu", "8j", 0.1321, 0.3812, 0], ["Ga", "4b", 0.5, 0, 0.25], ["Ga", "8j", 0.1175, 0.8703, 0]], "relaxed_in": "r²SCAN", "starting_structure": "a calculated one from the Alexandria database"}, "values": {"unscreened_plasma_energy_of_free_electrons_eV": 3.43, "least_unscreened_plasma_energy_over_polarisations_eV": 3.26, "polarisation_of_plasmon_and_onset": "along c", "lowest_plasmon_eV": 12.92, "interband_onset_eV": null, "reflectance_percent": {"450 nm": 50, "550 nm": 55, "633 nm": 63, "650 nm": 64}, "permittivity_at_633_nm": {"ε1": -7.8, "ε2": 12}, "interband_ε2": {"0.5 eV": 112, "0.75 eV": 58, "1 eV": 39, "1.25 eV": 28, "1.5 eV": 18, "2 eV": 12, "3 eV": 8.4, "5 eV": 7.8}, "plasmonic_quality_−ε1/ε2_at_633_nm": 0.65, "colour_CIELAB": {"L*": 79, "a*": 5, "b*": 6, "C*": 8}, "sunlight_absorbed_by_an_opaque_piece_percent": 34, "daylight_through_a_10_nm_film_percent": 36, "width_of_hyperbolic_range_eV": 0.0, "absorption_of_a_small_sphere_in_water_um2_per_um3": {"400 to 700 nm": 25, "700 to 1350 nm": 4.6}, "mean_interband_ε2_from_800_to_2500_nm": 45}, "ground_state": {"method": "r²SCAN", "program": "dft", "energy_above_hull_meV_per_atom": 50, "magnetic_order": "none"}, "notes_on_the_results": {"notes": ["The free electrons' plasma energy is 3.43 eV (3.3 along a, 3.3 along b and 3.7 along c). The plasmon is given for light polarised along c, where the crystal conducts best. That polarisation's ε₁ first rises through zero at 3.36 eV, but with an ε₂ of 5.9 that is too damped to count as a plasmon. The lowest zero that is sharp, or has little loss, is the plasmon at 12.92 eV.", "Up to 8 eV, the mean ε₂ of the transitions between bands has a local peak of 9.6 at 4.3 eV. For light polarised along c, the ε₂ of the transitions between bands is already over 1 at 0.3 eV, the lowest energy that is looked at, so no onset is given. A clear window, in which it stays under 1 just above the plasmon, is looked for only where the plasmon lies under 5 eV.", "At 633 nm, by axis, ε is −11 + 8.8i along a, −7.4 + 15i along b and −5.5 + 12i along c. Depending on the polarisation, it reflects 71% along a, 61% along b and 57% along c, a contrast of 14 points.", "Between 0.5 and 5 eV, a small sphere of it in water absorbs with its most prominent peak at 3.20 eV, where its cross-section for each volume is 44 μm² per μm³ and ε is −2.3 + 6.6i for the polarisation that absorbs most. By 5 eV that cross-section has risen further, to 68. The sphere's plasmon needs ε₁ near −3.5 and a small ε₂.", "From 4.03 eV to 4.32 eV, ε₁ is negative for one polarisation and positive for another, and that is the widest of several such stretches. But to count as hyperbolic it has to be larger in size than ε₂ in both, and no such range is 0.05 eV wide. Within that stretch it comes nearest at 4.23 eV, where ε is −0.66 + 9.7i along a, 0.40 + 9.3i along b and 0.68 + 9.8i along c."]}, "run_times": {"this_property": ["r²SCAN single point with independent-particle optics (20 atoms, 192 k-points, 96-point k-mesh for the optics, 312 bands, k·p interpolation between the k-points): 51 s on 16 vCPUs (AMD EPYC)."]}}